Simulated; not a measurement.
{"property": "XPS core-level shifts at a defect", "host": "bulk 2H-MoS₂", "formula": "MoS2", "space_group": "P6_3/mmc", "defect": "Re on a site of Mo next to a vacancy of S", "symbol": "Re_Mo–v_S(+1)", "charge": 1, "series": ["Core-level shifts of the host's atoms around a guest on a site of Mo next to a vacancy of S in bulk 2H-MoS₂"], "method": "Every value is calculated by DFT, and not measured, in the plane-wave PAW program VASP 6.6.1. The cell has 120 sites, on the measured lattice (Physical Review B 65, 0921051, 2002), with one mean-value k-point, a cutoff of 320 eV and the PAW files Mo_sv, Re_pv and S_GW. The start is the lowest state of this charge in an earlier search of many sites, shapes and spins, in r²SCAN and HSE06. Its relaxation is in the meta-GGA r²SCAN, as a closed shell. That state's bonds, charges and core levels are used to choose at most three atoms, within 5.5 Å of the defect. On that structure, r²SCAN, the screened hybrid HSE06 and the GGA PBEsol give each one's binding energy as the difference of two total energies (ΔSCF), without and with a whole core hole. Its electron leaves the cell, the valence electrons relax, and the atoms and the other core electrons are held. The hole has no spin, and there is no spin–orbit coupling. Such an energy holds a constant of the PAW file, so only its shift is given, from a reference in the same supercell. Our own code aligns each cell with the perfect one by its far atoms' core levels, and takes out the potential of a charged defect's images, as Kumagai and Oba's point charges (Phys. Rev. B 89, 195205) in the crystal's calculated static permittivity. Bader charges are from critic2, with the smooth valence density summed in the whole density's basins, so they can differ from all-electron ones. The warm-ups start from neutral atoms' density, which in a charged cell draws a harmless warning from VASP's mixer (BRMIX).", "definitions": "A positive shift is to a higher binding energy. It's that between two peaks of one sample, with one Fermi level, in the limit of few defects. A defect that moves the Fermi level also moves all the peaks together, which isn't counted. A charged defect's own potential is counted, with no screening by free carriers or by a nearby defect of the other sign. The initial-state part is from the Kohn–Sham core level in the ground state, and the screening part is the rest, which is negative where the electrons screen the hole better than at the reference. The final state is the one that an SCF with a closed shell reached, and there are no satellites, widths or intensities. Few atoms lie beside a dilute defect, so a shift doesn't show that its peak could be seen. A small v is a vacancy.", "lab_check": "This method missed its lab check, whose mark was a mean miss of 25%. On 36 shifts of a host's atom with one or two known bonds changed, r²SCAN's mean miss was 0.63 eV, or 56% of the measured shifts' mean size (59% in HSE06 and 52% in PBEsol). Of the 34 that were measured at 0.3 eV or more, it gave 33 the right sign and 1 almost no shift, but it gave the smaller shift of Si–H in silicon the wrong sign. All are lines of O, C, Si, Ge or As, so no metal's line was checked, and none was measured at a lone defect in a bulk crystal. They are of the same bond at a surface, at an interface or in a film, where its strain, screening and charge differ. Our shift was too large in 13 of the 14 where our defect was charged (mostly O–H), and too small in 15 of the 22 where it was neutral. On 6 shifts between two forms of a guest, mostly in heavily doped or implanted samples, r²SCAN's mean miss was 2.55 eV (89%), with every sign right. Most of that miss is from two shifts in SiO₂ between forms of opposite charge, which it made about 2.5 times too large.", "known_error": "In our tests in r²SCAN, a cell about twice as large moved 35 shifts at 16 charged defects by a mean 0.02 eV (1.5% of their mean size) and at most 0.08, and 12 shifts at 6 neutral ones by a mean 0.04 eV (6%) and at most 0.15, at a deep defect in silicon. A cutoff of 600 eV with harder PAW files for the light elements moved 20 shifts by a mean 0.01 eV (0.7%). Like atoms' core levels in the perfect cells differ by up to 0.04 eV, and mostly by under 0.01, so a shift of under 0.1 eV means little. Searching 61 defects again, with three times the random moves, found a lower state at 7 of their 183 stable charges (4%).", "notes": ["Re's PAW file holds its 5s shell frozen. It wasn't tested, but in our tests on gas molecules such files made Hf's, Ta's and Pt's 4f shifts 20, 16 and 3% larger than all-electron ΔSCF's in PySCF.", "In our tests on a few gas molecules, the frozen core of this PAW file for S made S 2p shifts about 6% larger than all-electron ΔSCF's in PySCF.", "In our test on one pair of gas molecules, the frozen core of this PAW file for Mo made the Mo 3d shift 7% larger than all-electron ΔSCF's in PySCF."], "lines": [{"line": "Re 4f", "atom": "Re1", "which": "the defect's own Re", "neighbours_in_r²SCAN": "5 S at 2.34 to 2.37 Å", "Bader_charge_in_r²SCAN_e": 0.72, "against": "the line of Re_Mo(+1) in the same crystal", "no_value": {"r²SCAN": "With the core hole, the far atoms feel about half of the usual charge or less, by a rough test of ours. So unless a filled defect level is only polarised, the valence band may have given the defect much of an electron, leaving a hole spread over the cell, whose energy this cell can't give."}}, {"line": "S 2p", "atom": "S3", "which": "the S whose bonds the defect changes most, or one of several such, which is on or near a site of its own, 2.4 Å from the nearest part of the defect", "neighbours_in_r²SCAN": "1 Re at 2.37 Å and 2 Mo at 2.40 to 2.41 Å", "Bader_charge_in_r²SCAN_e": -0.54, "against": "the line of S in the perfect crystal", "note": "With the hole the lowest empty level lies only 0.18 eV in r²SCAN and 0.14 eV in PBEsol above the highest filled one, at this k-point. So some charge may have fallen towards that hole, or another final state may lie close by, and this shift is less sure.", "shift_eV": {"r²SCAN": 0.66, "HSE06": 0.71, "PBEsol": 0.64}, "agreement_between_methods": "The three methods agree on the sign. They span 0.07 eV, or 10% of their mean size.", "parts_in_r²SCAN_eV": {"initial_state": 0.71, "screening": -0.05}, "alignment_and_images_included_in_r²SCAN_eV": 0.12, "reference_sites_in_r²SCAN": [{"neighbours": "3 Mo at 2.40 Å", "Bader_charge_e": -0.62}]}, {"line": "Mo 3d", "atom": "Mo8", "which": "the Mo whose bonds the defect changes most, or one of several such, which is on or near a site of its own, 2.4 Å from the nearest part of the defect", "neighbours_in_r²SCAN": "5 S at 2.37 to 2.39 Å", "Bader_charge_in_r²SCAN_e": 1.14, "against": "the line of Mo in the perfect crystal", "no_value": {"r²SCAN": "With the core hole, the far atoms feel about half of the usual charge or less, by a rough test of ours. So unless a filled defect level is only polarised, the valence band may have given the defect much of an electron, leaving a hole spread over the cell, whose energy this cell can't give."}}], "structure_in_r²SCAN": {"shape": "One Re lies on a 6-fold site of Mo, with 5 S at 2.34 to 2.37 Å. A 3-fold site of S is empty, 2.40 Å from the Re.", "largest_force_eV_per_Å": 0.03, "triplet_above_the_closed_shell_at_this_structure_and_k_point_eV": 0.39, "nearest_and_most_shifted_atoms": {"columns": "atom, x, y and z (Å from the defect's middle), Bader charge (e), and initial-state shift (eV; Mo 3d, Re 4f and S 2p) from its own site in the perfect crystal, or for one of the defect's own atoms from its reference", "rows": ["Re1 -0.002 -0.887 -0.806 +0.72 -0.22", "S2 0.000 0.883 -2.332 -0.57 +0.59", "S3 -1.553 -1.841 -2.318 -0.54 +0.71", "S4 1.552 -1.840 -2.317 -0.54 +0.71", "S5 -1.525 -1.759 0.783 -0.57 +0.65", "S6 1.524 -1.758 0.784 -0.57 +0.65", "Mo7 1.545 1.763 -0.771 +1.15 +0.51", "Mo8 -1.544 1.762 -0.769 +1.14 +0.51", "S9 1.546 3.560 0.803 -0.63 +0.40", "S10 -1.547 3.563 0.802 -0.63 +0.40", "S11 3.105 0.882 0.807 -0.62 +0.41", "S12 -3.105 0.882 0.807 -0.62 +0.41", "Mo13 -3.135 -0.918 -0.762 +1.26 +0.48", "Mo14 3.134 -0.918 -0.761 +1.26 +0.48", "Mo15 1.569 -3.660 -0.736 +1.25 +0.40", "Mo16 -1.571 -3.661 -0.738 +1.25 +0.39", "S17 -3.154 0.922 -2.312 -0.58 +0.51"]}, "references": {"Re_Mo(+1)": "One Re lies on a 6-fold site of Mo, with 6 S at 2.38 Å."}, "primitive_cell_Å": ["3.1690 0.0000 0.0000", "-1.5845 2.7444 0.0000", "0.0000 0.0000 12.3240"], "supercell_matrix": [[4, 0, 0], [0, -1, -1], [3, 5, 0]], "nearest_image_Å": 12.7}, "run_times": ["r²SCAN relaxation in VASP, with core levels and a triplet's single point, 2 runs (119 to 120 atoms): 598 to 640 s each on 16 vCPUs (AMD EPYC).", "r²SCAN relaxation of the perfect cell in VASP, with core levels (120 atoms): 196 s on 16 vCPUs (AMD EPYC).", "r²SCAN single point in VASP, and its Bader charges in critic2, 3 runs (119 to 120 atoms): 137 to 381 s each on 16 vCPUs (AMD EPYC, Intel Xeon).", "r²SCAN single points without a core hole and with each, in VASP, from a semilocal warm-up, 4 runs (119 to 120 atoms): 325 to 1,404 s each on 16 vCPUs (AMD EPYC, Intel Xeon).", "HSE06 single point without a core hole, in VASP, from a semilocal warm-up, 2 runs (119 to 120 atoms): 1,398 to 11,536 s each on 16 vCPUs (AMD EPYC, Intel Xeon).", "HSE06 single point with a core hole, in VASP, from a semilocal warm-up, 2 runs (119 to 120 atoms): 1,079 to 1,309 s each on 16 vCPUs (AMD EPYC).", "PBEsol single points without a core hole and with each, in VASP, from a semilocal warm-up, 2 runs (119 to 120 atoms): 154 to 534 s each on 16 vCPUs (AMD EPYC).", "PBEsol single point without a core hole, in VASP, from a semilocal warm-up (120 atoms): 152 s on 16 vCPUs (AMD EPYC)."]}